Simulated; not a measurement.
{"formula": "GaGeMoO6", "space_group": "P4_2nm", "property": "orbital make-up of the electronic states", "method": {"name": "r²SCAN+U (U = 2.7 eV on Mo), with Löwdin's projections of the states", "program": "our DFT code", "known_error": "In our tests on eleven compounds of Cr to Ni, VASP's U, which acts on other orbitals than our DFT code's, gave the d states 1 to 9 points more of the valence edge, in one made the lowest empty state another band's, and moved the d states' centre up by up to 0.4 eV and the anion's p down by up to 0.6 in the five where those were compared, while another choice of orbitals often changes a share by 10 to 60% of itself."}, "notes": ["Our DFT code projects the states on free atoms' orbitals, made orthogonal by Löwdin's method, and our own script averages over energy, so counts and shares are approximate.", "A shell's centre is the mean energy of the middle 80% of its filled states, over all its element's atoms, and its marks are the means around their 10% and 90% points. Its count includes its share of the bonds, so a formally empty shell has one too.", "What a shell has below the lowest energy that is counted, as in the 2s bands of N, O and F, is left out, so its count can be short.", "Energies are from the valence-band top, and states are counted down to −12 eV, or −17 for Ga 4s and Ge 4s. A shell may have gaps between its marks, so its centre is a mean and needn't be a level. Weight in a distant band can pull a mark far out, and the centre too.", "The U lowers the filled states of the shell that it acts on and raises the empty ones, so these figures depend on its size.", "The shares of the highest filled and the lowest empty state are means over any states that are degenerate with them. Those within 0.3 eV can differ, since a flatter band nearby can outweigh that state.", "The rest of the states lies in shells that aren't named, such as most elements' outer s, or in no orbital, as between the atoms. Most metals' empty p shells aren't projected on, so their neighbours' counts and shares take in part of that weight.", "The remaining notes are on the crystal's structure and ground state.", "The gap in r²SCAN+U may be too narrow, but a U on Mo or W can also open a gap in a crystal that is really a metal.", "r²SCAN+U can choose the wrong magnetic order, or give one to a crystal that really has none.", "A U can give moments to a compound with one d electron that really has none, as it does the metal SrVO₃, and VO₂, whose ions really pair."], "caution": "The crystal's structure or ground state is in some doubt; see the notes after the results.", "structure": {"cell": {"a": 4.493, "c": 9.019}, "sites": [["Ga", "2a", 0, 0, 0], ["Ge", "2a", 0, 0, 0.3344], ["Mo", "2a", 0, 0, 0.6669], ["O", "4c", 0.1924, 0.1924, 0.4959], ["O", "4c", 0.1955, 0.1955, 0.1739], ["O", "4c", 0.203, 0.203, 0.8348]], "relaxed_in": "r²SCAN+U (U = 2.7 eV on Mo)", "starting_structure": "a calculated one from the Alexandria database"}, "values": {"filled_shells": {"Ga 4s": {"electrons_per_atom": 0.5, "centre_eV": -6.33, "lower_mark_eV": -8.2, "upper_mark_eV": -2.7}, "Ga 4p": {"electrons_per_atom": 0.7, "centre_eV": -4.45, "lower_mark_eV": -6.5, "upper_mark_eV": -2.1}, "Ge 4s": {"electrons_per_atom": 0.6, "centre_eV": -8.0, "lower_mark_eV": -8.7, "upper_mark_eV": -4.0}, "Ge 4p": {"electrons_per_atom": 0.9, "centre_eV": -5.11, "lower_mark_eV": -6.7, "upper_mark_eV": -2.7}, "Mo 4d": {"electrons_per_atom": 3.4, "centre_eV": -3.79, "lower_mark_eV": -6.8, "upper_mark_eV": -0.3}, "O 2p": {"electrons_per_atom": 4.9, "centre_eV": -3.09, "lower_mark_eV": -6.4, "upper_mark_eV": -1.0}}, "shares_within_0.3_eV_of_the_valence_band_top_percent": {"Mo 4d": 48, "O 2p": 43, "Ga 4s": 2, "Ge 4s": 2, "Ge 4p": 1, "Ga 4p": 1, "the rest": 2}, "shares_within_0.3_eV_of_the_conduction_band_bottom_percent": {"Mo 4d": 64, "O 2p": 27, "Ge 4p": 2, "Ga 4p": 2, "Ge 4s": 1, "Ga 4s": 1, "the rest": 3}, "shares_of_the_highest_filled_state_percent": {"Mo 4d": 47, "O 2p": 45, "Ge 4s": 2, "Ga 4s": 2, "Ge 4p": 1, "the rest": 2}, "shares_of_the_lowest_empty_state_percent": {"Mo 4d": 66, "O 2p": 22, "Ge 4p": 3, "Ga 4p": 3, "Ga 4s": 2, "Ge 4s": 2, "the rest": 3}}, "ground_state": {"method": "r²SCAN+U", "program": "our DFT code", "energy_above_hull_meV_per_atom": 6, "magnetic_order": "antiferromagnetic"}, "notes_on_the_results": {"notes": ["The remaining notes are on the crystal's structure and ground state.", "The electrons with a U may settle in several states, and this is the lowest that a search found in this cell."]}, "run_times": {"this_property": ["Our DFT code, r²SCAN+U single point with density of states (18 atoms, 108 k-points, 1,014-point k-mesh for the density of states, spin-polarised): 85 s on 16 vCPUs (AMD EPYC)."]}}